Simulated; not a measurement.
{"formula": "K3Cd2Cl7", "space_group": "I4/mmm", "property": "refractive index and optical absorption", "method": {"name": "r²SCAN+rVV10 by independent particles, moved to HSE06's gap, without excitons, local fields, phonons or spin–orbit coupling", "program": "dft", "known_error": "In our tests on 54 crystals with direct gaps over 1.2 eV, it missed the refractive index measured below the gap by 3% on average, while Abbe numbers were about a quarter too high, and absorption near the edge was often only half the measured."}, "notes": ["The onsets share the error of HSE06's gap. In our tests on 31 oxides and halides of Zn, Cd, Ga, In, Ge, Sn or Sb, HSE06's gap was nearly always narrower than the measured one, by 0.55 eV on average.", "The remaining notes are on the crystal's structure and ground state.", "The gap of a halide in r²SCAN+rVV10 is typically 25 to 35% too narrow, by our tests."], "structure": {"cell": {"a": 5.159, "c": 25.542}, "sites": [["K", "2a", 0, 0, 0], ["K", "4e", 0, 0, 0.1789], ["Cd", "4e", 0, 0, 0.3973], ["Cl", "2b", 0, 0, 0.5], ["Cl", "4e", 0, 0, 0.2979], ["Cl", "8g", 0, 0.5, 0.0966]], "relaxed_in": "r²SCAN+rVV10", "starting_structure": "a calculated one from the Alexandria database"}, "values": {"refractive_index_at_long_wavelengths": 1.69, "electronic_permittivity": 2.85, "refractive_index_at_589_nm": 1.71, "refractive_index_at_589_nm_by_polarisation": {"across c": 1.71, "along c": 1.72}, "birefringence_at_long_wavelengths": 0.003, "birefringence_at_589_nm": 0.003, "abbe_number": 36, "onset_of_direct_absorption_at_1_per_μm_eV": 4.56, "onset_above_band_gap_eV": 0.61, "onset_of_direct_absorption_at_10_per_μm_eV": 6.07, "direct_absorption_at_589_nm_per_μm": 0, "efficiency_of_an_ideal_solar_cell_0.5_μm_thick_by_direct_absorption_percent": 0.0}, "ground_state": {"method": "r²SCAN+rVV10", "program": "dft", "energy_above_hull_meV_per_atom": 49, "magnetic_order": "none"}, "notes_on_the_results": {"notes": ["Every transition is moved up by 0.77 eV, which makes the least direct gap 4.51 eV, as in HSE06. The band gap in HSE06 is 3.95 eV, and without phonons nothing is absorbed between the two.", "The transition across r²SCAN+rVV10's least direct gap, at Γ, is allowed: its Kane energy 2|p|²/m is 1.22 eV, as a mean over polarisations (1.8 across c and 0.00 along c). That is summed over the 2 transitions within about 0.03 eV of the lowest.", "Some polarisation reaches 1 per μm at 4.53 eV, and at 4.70 eV all of them do, a spread of 0.17 eV. By axis, it is first reached at 4.53 eV across c and 4.70 eV along c. In between, the strongest absorption falls back to 1.7 per μm, at 4.68 eV.", "Up to 12 eV, the mean ε₂, smoothed by 0.1 eV, has peaks of 2.8 at 8.2 eV, 3.7 at 9.7 eV and 3.7 at 10.9 eV."]}, "run_times": {"this_property": ["HSE06 single point with band energies (12 atoms, 25 k-points, bands at 4 k-points): 23 s on 16 vCPUs (Intel Xeon).", "r²SCAN+rVV10 single point with independent-particle optics (12 atoms, 64 k-points, 119 bands, k·p interpolation between the k-points): 96 s on 4 vCPUs (Intel Xeon).", "r²SCAN+rVV10 single point with independent-particle optics (12 atoms, 64 k-points, 1 k-point for the optics, 30 empty bands): 39 s on 4 vCPUs (Intel Xeon).", "Together these used 15 vCPU-minutes."]}}